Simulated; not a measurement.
{"formula": "SrAg2GeSe4", "space_group": "I222", "property": "dielectric response", "method": {"name": "r²SCAN perturbation theory for the field, and r²SCAN+rVV10 finite displacements for the vibrations, at 0 K", "program": "dft", "known_error": "In our tests against measurements, in r²SCAN, electronic permittivities were typically 5% off (81 crystals)."}, "notes": ["The remaining notes are on the crystal's structure and ground state.", "r²SCAN+rVV10 puts Cu's and Ag's filled d levels too high, so such a compound's gap is typically 0.6 to 1.1 eV too narrow, and can close."], "caution": "Some of these results are doubtful; see the notes after them.", "structure": {"cell": {"a": 7.098, "b": 7.181, "c": 7.883}, "sites": [["Ag", "4i", 0, 0, 0.3111], ["Sr", "2b", 0.5, 0, 0], ["Ge", "2d", 0, 0.5, 0], ["Se", "8k", 0.1927, 0.3061, 0.1685]], "relaxed_in": "r²SCAN+rVV10", "starting_structure": "a calculated one, made by putting other elements into a structure from the Materials Project or the Crystallography Open Database and relaxing it with the learned potential PET-OMat"}, "values": {"static_permittivity": null, "electronic_permittivity": null, "ionic_permittivity": null, "refractive_index": null, "principal_refractive_indices": null, "birefringence": null, "reflectance_below_the_gap": null, "electronic_polarisability_Å3_per_formula_unit": null, "static_permittivity_tensor": null, "electronic_permittivity_tensor": null, "born_charges_e": null, "infrared_active_frequencies_cm-1": null, "permittivity_that_each_adds": null, "other_optical_frequencies_cm-1": null, "highest_polar_longitudinal_frequency_cm-1": null}, "ground_state": {"method": "r²SCAN+rVV10", "program": "dft", "energy_above_hull_meV_per_atom": 0, "magnetic_order": "none"}, "notes_on_the_results": {"notes": ["The numbers that follow are only as calculated, and are too unsure to count as results. In r²SCAN+rVV10 the least direct gap is only 0.24 eV, under our limit of 0.3 eV, below which the response to a field may not be converged.", "Electronic permittivity ε∞, with the ions held: 8.31 along a, 7.60 along b and 6.50 along c, with a mean of 7.47. Well below the gap and above the vibrations, the mean gives a refractive index of 2.733, and the birefringence is 0.334. The least direct gap is only 0.24 eV in r²SCAN+rVV10, whose gaps are usually too narrow, so the electronic permittivity and the figures that grow with it may be too large. In our tests r²SCAN's ε∞ was 7% above measurement in GaAs, but 29% in Cu₂O, whose band edge has d states.", "Born charges in e, as means over directions: Ag +1.14 (principal values +0.61, +1.28 and +1.54), Sr +2.74 (principal values +2.43, +2.80 and +2.98), Ge +2.64 (principal values +2.28, +2.80 and +2.84), Se −1.92 (principal values −2.45, −1.85 and −1.45).", "Static permittivity, with the ions free and the cell held: 13.8 along a, 15.5 along b and 11.2 along c, with a mean of 13.5. Of the 6.08 that the ions add to the mean permittivity, 1.81 comes from the vibration at 77 cm⁻¹ (kinetic energy 47% Sr, 26% Se, 15% Ge and 12% Ag), 0.78 from that at 95 cm⁻¹ (52% Se and 40% Sr) and 0.52 from that at 105 cm⁻¹ (58% Sr, 25% Se and 15% Ge). The lowest vibration that adds 0.1 or more is at 37 cm⁻¹ (40% Se, 39% Ag and 17% Sr), and adds 0.17. The polar vibrations' mean frequency, weighted by what each adds and taken over inverse squares, is 78 cm⁻¹.", "Optical vibrations at Γ, without the longitudinal shift, run from 37 to 280 cm⁻¹, and number 21. The lowest optical vibration's kinetic energy is 40% Se, 39% Ag and 17% Sr, and the highest one's 57% Ge and 43% Se. With the field that a long polar wave brings, the highest frequency in any direction is 290 cm⁻¹."]}, "run_times": {"this_property": ["r²SCAN+rVV10 finite-difference Γ-point phonons with their ground state (8 atoms, 192 k-points): 65 s on 16 vCPUs (AMD EPYC).", "r²SCAN DFPT permittivity and Born charges with their ground state (8 atoms, 192 k-points, further k-points of its own for the field's response): 53 s on 16 vCPUs (AMD EPYC).", "Together these used 31 vCPU-minutes."]}}